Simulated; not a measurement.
{"molecule": "B2(OH)4", "what": "How tetrahydroxydiboron ionises, takes up an electron and breaks into ions, in the gas", "formula": "H4B2O4", "smiles": "OB(O)B(O)O", "about": "Each species is calculated as one molecule in vacuum, in its lowest form found. Molecules are chosen to fill series, and some have never been made.", "series": ["The ions of the diboron compounds B2X4, in the gas"], "method": {"program": "PySCF 2.15.1, with density fitting. Our own code converges most of its orbitals, by direct minimisation, moves the atoms, and does some of its sums in a faster order.", "structures": "Relaxed in ωB97X-D3(BJ) and def2-TZVP (def2-SVP on C and H past 12 atoms), with core potentials beyond Kr, and with diffuse s and p functions for an anion. Differences of its forces gave the harmonic vibrations. Hirshfeld's charges and spins rest on spherical, spin-restricted Hartree–Fock atoms in their ground configurations, with fractional fillings.", "search": "A neutral's shapes, conformers and spins were searched with the learned potential OrbMol-v2, and then with DFT. Each ion was relaxed in its likely spins, first in def2-SVP, from the neutral's structure, from forms that the potential proposed and, with up to 8 atoms, from stretched and bent ones. It's the lowest form that any start reached, even if its bonds changed. Other isomers weren't searched for, and may lie lower.", "energies": "Differences of single points on those structures, with all electrons and scalar relativity (X2C), in x2c-TZVPPall with diffuse s, p and d functions (on H, x2c-TZVPall with a diffuse s). Each electronic state is the lowest found in ωB97X-D3(BJ), and the other methods start from it. Open shells are unrestricted, and so is a singlet where that was found to lower it. The main method is ωB97M-V, whose VV10 term is added after convergence, and B2GP-PLYP is a double hybrid. Each species has the spin that is lowest in ωB97M-V, unless all three other functionals put another lower. PBE0, and r²SCAN more so, tend to spread a hole or an extra electron too widely, which makes such ions too stable. An anion counts only if it holds its electron, in ωB97M-V and at its own structure, since the energy of one that doesn't depends on the basis.", "CCSD(T)": "On BHandHLYP's determinant of the same state, in x2c-QZVPPall with diffuse s to f functions (on H, x2c-TZVPPall with diffuse s and p). The empty orbitals are cut to the natural ones with fillings over about 10⁻⁴, and MP2 adds the rest. The valence is correlated, with the outer core of groups 1 to 12 and the filled d shell of groups 13 and 14. It isn't extrapolated to a complete basis.", "shared_terms": "Every method's value includes the same spin–orbit shift, from two-component X2C with Boettger's screening, in a split-valence basis, with 30% exact and 70% non-collinear Slater exchange, whose spin part is scaled where a transition metal's spin would otherwise change. In tests that scaling itself lowered a state by up to 0.14 eV (2% of an ionisation energy), and which states had it isn't recorded. The shift can also miss much of a degenerate level's lowering, which matters most in small radicals of heavy metals. Adiabatic values and thresholds are for 0 K, with the same unscaled zero-point energies. Vertical ones have none. An affinity is positive where the anion lies below the neutral.", "neutrals_whose_search_was_refined_in_PBE0-D3(BJ)_in_dft": ["B(OH)2", "OH"]}, "checks_against_measurements": ["On 58 measured vertical ionisation energies of main-group molecules (all closed-shell, and mostly halides, hydrides and organics), ωB97M-V is off by a mean of 0.14 eV (1.3%), which passes the limit of 3% that was set beforehand, as do its trends. Its mean signed error is -0.7%, and its largest is 0.64 eV. Its differences between related molecules are 8% off, and 123 of the 123 that are clearly not zero have the right sign. The other methods' mean errors are PBE0-D3(BJ) 2.6% on 58, r²SCAN-D4 3.9% on 58, B2GP-PLYP-D3(BJ) 1.5% on 58, CCSD(T) 0.8% on 57.", "On 34 measured adiabatic ionisation energies of main-group molecules (mostly small hydrides, halides and alkyls, and none of Ga, In, Sn or Zn), ωB97M-V is off by a mean of 0.16 eV (1.6%), which passes the limit of 3% that was set beforehand, as do its trends. Its mean signed error is -1.5%, and its largest is 0.49 eV. Its differences between related molecules are 6% off, and 62 of the 63 that are clearly not zero have the right sign. The other methods' mean errors are PBE0-D3(BJ) 2.0% on 52, r²SCAN-D4 2.6% on 52, B2GP-PLYP-D3(BJ) 1.4% on 52, CCSD(T) 0.7% on 52. Cases that ωB97M-V was probably fitted to don't count for it.", "On 16 measured thresholds of dissociative ionisation (of halomethanes, three hydrides and three carbonyls), ωB97M-V is off by a mean of 0.25 eV (2.1%), which passes the limit of 3% that was set beforehand, as do its trends. It had no case like this one, so this counts as unchecked.", "Vertical affinities and the other thresholds have no check of their own."], "check_of_the_search": "120 of these molecules, of up to 25 atoms, were drawn at random and calculated again from other starts, with twice the search. Of 63 main-group ones, 59 kept their ionisation energies and adiabatic affinity within 0.05 eV (about 0.5% of an ionisation energy), and in 1 a value changed by over 0.2 eV or only one search found the ion. Of 57 with a transition metal, 54 kept their ionisation energies and adiabatic affinity within 0.05 eV (about 0.5% of an ionisation energy), and in none a value changed by over 0.2 eV or only one search found the ion.", "check_in_a_second_code": "Psi4 1.11 repeated ωB97M-V's single points for 56 small molecules drawn at random, from its own first guess and with no search for the electronic state. Of 99 adiabatic ionisation energies and affinities, 88 agree within 0.02 eV (about 0.2% of an ionisation energy, or 1% of an affinity), and 9 differ by over 0.1 eV. In 8 of those Psi4's total energies are the higher, as they would be if it stopped in a higher state. The median difference is 0.3 meV. ", "doubts": ["Some of these results are doubtful; see the notes after them."], "ionisation": {"vertical_ionisation_energy": {"eV": {"ωB97M-V": 10.91, "PBE0-D3(BJ)": 10.66, "r²SCAN-D4": 10.37, "B2GP-PLYP-D3(BJ)": 10.87, "CCSD(T)": 11.04}, "agreement": "They agree on its sign, and span 0.67 eV (6% of ωB97M-V's).", "of_which_eV": {"spin–orbit": 0.0}}, "adiabatic_ionisation_energy": {"eV": {"ωB97M-V": 9.52, "PBE0-D3(BJ)": 9.29, "r²SCAN-D4": 9.13, "B2GP-PLYP-D3(BJ)": 9.44, "CCSD(T)": 9.61}, "agreement": "They agree on its sign, and span 0.48 eV (5% of ωB97M-V's).", "of_which_eV": {"zero-point": -0.12, "spin–orbit": 0.0}}, "the_ion's_relaxation_from_the_neutral's_structure_in_ωB97M-V_eV": -1.27, "the_orbital_that_is_emptied_in_ωB97M-V": {"percent_on": {"O 2p": 43, "B 2p": 30, "B 2s": 14, "H 1s": 5, "beyond the free atoms' filled and partly filled shells": 5}, "rms_radius_Å": 1.7, "without_that_electron_it_is_a": "doublet"}}, "attachment": {"notes": ["At the neutral's structure, B2(OH)4⁻ isn't bound in these calculations, so no vertical affinity is given.", "No form of B2(OH)4⁻ was found that holds its electron and lies less than 1 eV above B2(OH)4, in ωB97X-D3(BJ) and without zero-point energy."]}, "breaking": {"a_threshold_is": "The least energy that an electron has to bring, for two parts at rest in their lowest forms. An ion can appear later than that, since no barrier or rate of breaking is calculated, and attachment happens only at the molecule's resonances, which aren't calculated either. A negative threshold means that the step gives out energy. To break a bond into neutrals or an ion pair, an electron usually has to excite the molecule first, which can take several eV more than the energy given. Only the breaks that are listed were calculated, and another, such as one within a ligand or the loss of H2 or HX, may need less.", "breaks": [{"parts": [{"species": "B(OH)2", "name": "dihydroxoboron", "spins": {"B(OH)2": "doublet", "B(OH)2⁺": "singlet", "B(OH)2⁻": "singlet"}, "in_ωB97M-V_eV": {"adiabatic ionisation energy": 6.64, "adiabatic electron affinity": 0.56}}], "thresholds": [{"bond dissociation energy at 0 K": "B2(OH)4 → B(OH)2 + B(OH)2", "eV": {"ωB97M-V": 4.46, "PBE0-D3(BJ)": 4.21, "r²SCAN-D4": 4.02, "B2GP-PLYP-D3(BJ)": 4.3, "CCSD(T)": 4.39}, "agreement": "They agree on its sign, and span 0.44 eV (10% of ωB97M-V's).", "of_which_eV": {"zero-point": -0.17, "spin–orbit": 0.0}}, {"dissociative ionisation": "e⁻ + B2(OH)4 → B(OH)2⁺ + B(OH)2 + 2 e⁻", "eV": {"ωB97M-V": 11.1, "PBE0-D3(BJ)": 11.06, "r²SCAN-D4": 10.93, "B2GP-PLYP-D3(BJ)": 11.05, "CCSD(T)": 11.2}, "agreement": "They agree on its sign, and span 0.27 eV (2% of ωB97M-V's).", "of_which_eV": {"zero-point": -0.21, "spin–orbit": 0.0}, "dissociation_energy_of_B2(OH)4⁺_into_these_in_ωB97M-V_eV": 1.58}, {"dissociative attachment": "e⁻ + B2(OH)4 → B(OH)2⁻ + B(OH)2", "eV": {"ωB97M-V": 3.9, "PBE0-D3(BJ)": 3.87, "r²SCAN-D4": 3.74, "B2GP-PLYP-D3(BJ)": 3.9, "CCSD(T)": 3.83}, "agreement": "They agree on its sign, and span 0.16 eV (4% of ωB97M-V's).", "of_which_eV": {"zero-point": -0.19, "spin–orbit": 0.0}}, {"ion pair": "e⁻ + B2(OH)4 → B(OH)2⁺ + B(OH)2⁻ + e⁻", "eV": {"ωB97M-V": 10.54, "PBE0-D3(BJ)": 10.73, "r²SCAN-D4": 10.66, "B2GP-PLYP-D3(BJ)": 10.65, "CCSD(T)": 10.64}, "agreement": "They agree on its sign, and span 0.19 eV (2% of ωB97M-V's).", "of_which_eV": {"zero-point": -0.23, "spin–orbit": 0.0}}]}, {"parts": [{"species": "HOBB(OH)2", "spins": {"HOBB(OH)2": "doublet", "HOBB(OH)2⁺": "singlet", "HOBB(OH)2⁻": "singlet"}, "in_ωB97M-V_eV": {"adiabatic ionisation energy": 6.02, "adiabatic electron affinity": 0.13}}, {"species": "OH", "name": "hydroxyl radical", "spins": {"OH": "doublet", "OH⁺": "triplet", "OH⁻": "singlet"}, "in_ωB97M-V_eV": {"adiabatic ionisation energy": 12.98, "adiabatic electron affinity": 1.7}}], "thresholds": [{"bond dissociation energy at 0 K": "B2(OH)4 → HOBB(OH)2 + OH", "eV": {"ωB97M-V": 6.33, "PBE0-D3(BJ)": 6.12, "r²SCAN-D4": 6.06, "B2GP-PLYP-D3(BJ)": 6.26, "CCSD(T)": 6.33}, "agreement": "They agree on its sign, and span 0.27 eV (4% of ωB97M-V's).", "of_which_eV": {"zero-point": -0.26, "spin–orbit": 0.0}}, {"dissociative ionisation": "e⁻ + B2(OH)4 → HOBB(OH)2⁺ + OH + 2 e⁻", "eV": {"ωB97M-V": 12.35, "PBE0-D3(BJ)": 12.4, "r²SCAN-D4": 12.4, "B2GP-PLYP-D3(BJ)": 12.37, "CCSD(T)": 12.48}, "agreement": "They agree on its sign, and span 0.13 eV (1% of ωB97M-V's).", "of_which_eV": {"zero-point": -0.31, "spin–orbit": 0.0}, "dissociation_energy_of_B2(OH)4⁺_into_these_in_ωB97M-V_eV": 2.83}, {"dissociative ionisation": "e⁻ + B2(OH)4 → HOBB(OH)2 + OH⁺ + 2 e⁻", "eV": {"ωB97M-V": 19.31, "PBE0-D3(BJ)": 19.08, "r²SCAN-D4": 19.05, "B2GP-PLYP-D3(BJ)": 19.19, "CCSD(T)": 19.25}, "agreement": "They agree on its sign, and span 0.26 eV (1% of ωB97M-V's).", "of_which_eV": {"zero-point": -0.3, "spin–orbit": 0.0}, "dissociation_energy_of_B2(OH)4⁺_into_these_in_ωB97M-V_eV": 9.79}, {"dissociative attachment": "e⁻ + B2(OH)4 → HOBB(OH)2⁻ + OH", "eV": {"ωB97M-V": 6.21, "PBE0-D3(BJ)": 6.14, "r²SCAN-D4": 6.1, "B2GP-PLYP-D3(BJ)": 6.25, "CCSD(T)": 6.14}, "agreement": "They agree on its sign, and span 0.15 eV (2% of ωB97M-V's).", "of_which_eV": {"zero-point": -0.27, "spin–orbit": 0.0}}, {"dissociative attachment": "e⁻ + B2(OH)4 → HOBB(OH)2 + OH⁻", "eV": {"ωB97M-V": 4.63, "PBE0-D3(BJ)": 4.55, "r²SCAN-D4": 4.45, "B2GP-PLYP-D3(BJ)": 4.52, "CCSD(T)": 4.55}, "agreement": "They agree on its sign, and span 0.18 eV (4% of ωB97M-V's).", "of_which_eV": {"zero-point": -0.25, "spin–orbit": 0.0}}, {"ion pair": "e⁻ + B2(OH)4 → HOBB(OH)2⁺ + OH⁻ + e⁻", "eV": {"ωB97M-V": 10.65, "PBE0-D3(BJ)": 10.82, "r²SCAN-D4": 10.79, "B2GP-PLYP-D3(BJ)": 10.63, "CCSD(T)": 10.7}, "agreement": "They agree on its sign, and span 0.19 eV (2% of ωB97M-V's).", "of_which_eV": {"zero-point": -0.31, "spin–orbit": 0.0}}]}, {"parts": [{"species": "HOB(OH)B(O)OH", "spins": {"HOB(OH)B(O)OH": "doublet", "HOB(OH)B(O)OH⁺": "singlet", "HOB(OH)B(O)OH⁻": "singlet"}, "in_ωB97M-V_eV": {"adiabatic ionisation energy, to HOB(OH)B(O)OH⁺ (rearranged)": 4.85, "adiabatic electron affinity": 2.94}, "notes": ["HOB(OH)B(O)OH⁺ has 1 stretched or broken B–B bond (2.53 Å) and 1 new O–B contact at a bonding distance (1.48 Å).", "In the search's def2-SVP, the lowest form with the neutral's bonds is a triplet 5.7 eV higher, which may not be a minimum."]}, {"species": "H", "name": "hydrogen atom", "spins": {"H": "doublet", "H⁺": "singlet", "H⁻": "singlet"}, "in_ωB97M-V_eV": {"adiabatic ionisation energy": 13.45, "adiabatic electron affinity": 0.76}}], "thresholds": [{"bond dissociation energy at 0 K": "B2(OH)4 → HOB(OH)B(O)OH + H", "eV": {"ωB97M-V": 4.53, "PBE0-D3(BJ)": 4.33, "r²SCAN-D4": 4.18, "B2GP-PLYP-D3(BJ)": 4.57, "CCSD(T)": 4.62}, "agreement": "They agree on its sign, and span 0.44 eV (10% of ωB97M-V's).", "of_which_eV": {"zero-point": -0.38, "spin–orbit": 0.0}}, {"dissociative ionisation": "e⁻ + B2(OH)4 → HOB(OH)B(O)OH⁺ (rearranged) + H + 2 e⁻", "eV": {"ωB97M-V": 9.38, "PBE0-D3(BJ)": 9.44, "r²SCAN-D4": 9.39, "B2GP-PLYP-D3(BJ)": 9.34, "CCSD(T)": 9.54}, "agreement": "They agree on its sign, and span 0.20 eV (2% of ωB97M-V's).", "of_which_eV": {"zero-point": -0.36, "spin–orbit": 0.0}, "dissociation_energy_of_B2(OH)4⁺_into_these_in_ωB97M-V_eV": -0.14}, {"dissociative ionisation": "e⁻ + B2(OH)4 → HOB(OH)B(O)OH + H⁺ + 2 e⁻", "eV": {"ωB97M-V": 17.98, "PBE0-D3(BJ)": 17.97, "r²SCAN-D4": 17.79, "B2GP-PLYP-D3(BJ)": 18.15, "CCSD(T)": 18.22}, "agreement": "They agree on its sign, and span 0.43 eV (2% of ωB97M-V's).", "of_which_eV": {"zero-point": -0.38, "spin–orbit": 0.0}, "dissociation_energy_of_B2(OH)4⁺_into_these_in_ωB97M-V_eV": 8.46}, {"dissociative attachment": "e⁻ + B2(OH)4 → HOB(OH)B(O)OH⁻ + H", "eV": {"ωB97M-V": 1.59, "PBE0-D3(BJ)": 1.59, "r²SCAN-D4": 1.54, "B2GP-PLYP-D3(BJ)": 1.53, "CCSD(T)": 1.56}, "agreement": "They agree on its sign, and span 0.06 eV (4% of ωB97M-V's).", "of_which_eV": {"zero-point": -0.35, "spin–orbit": 0.0}}, {"dissociative attachment": "e⁻ + B2(OH)4 → HOB(OH)B(O)OH + H⁻", "eV": {"ωB97M-V": 3.77, "PBE0-D3(BJ)": 3.75, "r²SCAN-D4": 3.5, "B2GP-PLYP-D3(BJ)": 4.06, "CCSD(T)": 3.89}, "agreement": "They agree on its sign, and span 0.56 eV (15% of ωB97M-V's).", "of_which_eV": {"zero-point": -0.38, "spin–orbit": 0.0}}, {"ion pair": "e⁻ + B2(OH)4 → HOB(OH)B(O)OH⁺ (rearranged) + H⁻ + e⁻", "eV": {"ωB97M-V": 8.62, "PBE0-D3(BJ)": 8.86, "r²SCAN-D4": 8.71, "B2GP-PLYP-D3(BJ)": 8.83, "CCSD(T)": 8.82}, "agreement": "They agree on its sign, and span 0.24 eV (3% of ωB97M-V's).", "of_which_eV": {"zero-point": -0.36, "spin–orbit": 0.0}}]}], "notes": ["In ωB97M-V the lowest dissociative ionisation here is e⁻ + B2(OH)4 → HOB(OH)B(O)OH⁺ (rearranged) + H + 2 e⁻, at 9.38 eV. It's the lowest in the other methods too.", "Of the thresholds given, the lowest whose ion keeps its own bonds is e⁻ + B2(OH)4 → B(OH)2⁺ + B(OH)2 + 2 e⁻, at 11.10 eV.", "In ωB97M-V the form found of B2(OH)4⁺ lies 0.14 eV above HOB(OH)B(O)OH⁺ (rearranged) and H, so it's at best metastable, and a loose complex of those would be lower.", "In ωB97M-V the lowest dissociative attachment here is e⁻ + B2(OH)4 → HOB(OH)B(O)OH⁻ + H, at 1.59 eV. It's the lowest in the other methods too."]}, "structures": [{"species": "B2(OH)4", "spin": "singlet", "starts_relaxed": {"by the learned potential": 40, "by DFT": 1}, "in_ωB97X-D3(BJ)": {"parts": [{"part": "OH", "count": 4, "distances_Å": {"B–O": 1.371, "O–H": 0.964}, "Hirshfeld_charge_e": -0.09}, {"part": "B", "count": 1, "Hirshfeld_charge_e": 0.18}, {"part": "B", "count": 1, "distances_Å": {"B–B": 1.72}, "Hirshfeld_charge_e": 0.18}], "zero_point_energy_eV": 1.891, "atoms_Å": "O 0.000 0.000 0.000; B 0.292 -0.720 1.130; O 1.600 -0.782 1.537; B -0.997 -1.496 1.963; O -2.305 -1.434 1.557; O -0.704 -2.216 3.094; H 0.782 0.398 -0.399; H 1.702 -1.307 2.337; H -2.407 -0.908 0.758; H -1.486 -2.614 3.493"}}, {"species": "B2(OH)4⁺", "spin": "doublet", "⟨S²⟩_in_ωB97M-V": 0.75, "starts_relaxed": {"by the learned potential": 46, "by DFT": 2}, "in_ωB97X-D3(BJ)": {"parts": [{"part": "OH", "count": 2, "distances_Å": {"B–O": 1.315, "O–H": 0.969}, "Hirshfeld_charge_e": 0.05, "Hirshfeld_spin": 0.07}, {"part": "B", "count": 1, "Hirshfeld_charge_e": 0.39, "Hirshfeld_spin": 0.3}, {"part": "OH", "count": 2, "distances_Å": {"B–O": 1.312, "O–H": 0.966}, "Hirshfeld_charge_e": 0.06, "Hirshfeld_spin": 0.13}, {"part": "B", "count": 1, "distances_Å": {"B–B": 2.084}, "Hirshfeld_charge_e": 0.39, "Hirshfeld_spin": 0.3}], "zero_point_energy_eV": 1.77, "atoms_Å": "O 0.000 0.000 0.000; B 0.473 -0.634 1.051; O 1.618 -0.853 1.653; B -1.128 -1.552 2.019; O -2.274 -1.333 1.418; O -0.656 -2.186 3.070; H 0.598 0.493 -0.582; H 1.687 -1.386 2.456; H -2.343 -0.800 0.614; H -1.254 -2.678 3.653"}}], "notes_on_the_results": {"doubts": ["HOBB(OH)2⁺ keeps 1 imaginary mode, of up to 99i cm⁻¹, which pushing the atoms that way didn't remove.", "The methods disagree on the spin of HOBB(OH)2⁻: the triplet is lower in r²SCAN-D4, by up to 0.07 eV. The relaxed HOBB(OH)2⁻ is taken as the singlet in every method."]}, "run_times": ["search over shapes, conformers and spins, with the learned potential OrbMol-v2, 3 runs (8 to 10 atoms): 26 to 32 s each on 4 vCPUs (AMD EPYC).", "ωB97X-D3(BJ) relaxations of a neutral species, with its vibrations, and its single points in four functionals and with spin–orbit coupling, and its ions at that structure, its Hartree–Fock orbitals and its dipole in small fields, in PySCF, 6 runs (1 to 10 atoms): 6 to 772 s each on 4 vCPUs (AMD EPYC).", "CCSD(T) in a quadruple-zeta basis, in PySCF, 9 runs (9 to 10 atoms): 80 to 657 s each on 16 vCPUs (AMD EPYC).", "search over the ions' shapes, conformers and spins, with the learned potential OrbMol-v2, 4 runs (5 to 10 atoms): 27 to 97 s each on 4 vCPUs (AMD EPYC, Intel Xeon).", "ωB97X-D3(BJ) relaxations of a cation, with its vibrations, and its single points in four functionals and with spin–orbit coupling, in PySCF, 6 runs (1 to 10 atoms): 4 to 592 s each on 4 vCPUs (AMD EPYC).", "ωB97X-D3(BJ) relaxations of an anion, in PySCF (10 atoms): 249 s on 4 vCPUs (AMD EPYC).", "CCSD(T) in a quadruple-zeta basis, in PySCF, 9 runs (1 to 5 atoms): 4 to 67 s each on 4 vCPUs (AMD EPYC).", "ωB97X-D3(BJ) relaxations of an anion, with its vibrations, and its single points in four functionals and with spin–orbit coupling, in PySCF, 5 runs (1 to 9 atoms): 4 to 969 s each on 4 vCPUs (AMD EPYC).", "CCSD(T) in a quadruple-zeta basis, in PySCF, 5 runs (8 atoms): 49 to 230 s each on 8 vCPUs (AMD EPYC)."]}